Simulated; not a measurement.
{"material": "amorphous Si₀.₇P₀.₃O₂.₁₅ on monolayer WSe₂", "family": "amorphous insulators on monolayer channels", "design": {"channel": "WSe2", "host": "Si", "guest": "P", "share": 0.3, "nitrogen": 0}, "what": "one periodic stack of amorphous Si₀.₇P₀.₃O₂.₁₅ and monolayer WSe₂, with two interfaces", "formula": "W12H8O90P12Se24Si28", "method": "A stack is periodic, with one perfect trigonal prismatic sheet of 12 formula units between the two faces of a film of the insulator. The film was melted and quenched alone by the learned potential PET-MAD, with every mass set to 25 u, and four hydrogens on each face, which extra anions balance (two H₂O in an oxide). Restraints kept it within 21 Å, the anions apart, and each hydrogen on an anion near its face. That potential, with D3's dispersion, laid the sheet on the film and set the stack's height. Then r²SCAN+rVV10 relaxed its atoms for up to about eight steps at Γ, and r²SCAN at one other k-point lined up the sheet and the film's middle by the potentials at their atoms. The insulator's edges are medians over 6 cells of the glass alone, which PET-MAD quenched and r²SCAN relaxed. They are from PBE0 with 1/ε∞ of exact exchange, in one snapshot of PET-MAD's zero-point and 300 K vibrations. The sheet is cut from the 2H crystal, as r²SCAN+rVV10 relaxes that. Its edges are the free sheet's in HSE06, each moved as spin–orbit coupling moves r²SCAN's. The code is our DFT code, but for the crystal, the spin–orbit shifts and the glass's ε∞, which are VASP's. VASP is version 6.6.1, in our patched build r9 for the channel, and its unpatched build for the permittivity. Stacks and cells of the glass are tested by their structures, with limits of our own, and those that fail are left out of the means. A stack fails if its film flew apart in the melt, if its film is polarised, if it holds a molecule of N₂, or if it partly crystallised. A cell of the glass fails for either of the last two reasons, and also counts as partly crystallised if neighbouring cations' bond-order vectors q₆ overlap by over 0.5 on average. One with a bond between two anions is also run in r²SCAN on 2×2×2 k-points, and fails unless it has a gap of at least 0.5 eV there. Any that fail several tests are counted under only one. The method's own check against measurements was made without these tests. A film counts as polarised if its ions' formal charges, such as −2 for O, add up to a dipole of over 15 e Å, or if its potential varies by over 1 eV with depth. That potential is r²SCAN's at the atoms, less the bulk glass's, averaged over each of six layers 3 Å deep, and without the part that the two surfaces share in the median of this design's films. In 1 of the 6 cells of the glass that count, the conduction edge passes over a different number of empty levels in the snapshot than at rest, so its shift with the vibrations is partly a change of level.", "check_against_measurements": {"summary": "This method failed its check, against 20 barriers for holes by photoemission on MoS₂ and WS₂ of one or more layers. A change of insulator was 1.31 eV off (root mean square), where 0.5 was allowed and predicting no change gives 1.28. The values were 1.0 eV off, and the worst, one each of TiO₂ and ZnO, 2.5 eV. Three changes of channel on silica were 0.95 eV off, against 0.57. Six conduction edges by internal photoemission were from 0.4 eV too low to 1.4 eV too high. These figures are from before hydrogen was tethered to the anions in the melt. The channel's gap, which the barrier for electrons subtracts, is unchecked, as are the density, the permittivity and the bonds.", "properties": {}}, "caveats": ["A stack has a gap if r²SCAN gives it over 0.3 eV at its one k-point. The others are averaged in, and the mean is unsound if they are the majority.", "By our own rule, a cell is partly crystallised if its cations' strongest Bragg peak is over half a perfect crystal's. Glassy ones have 0.15 to 0.4 of it, and some lie between.", "The hybrid's gaps of these glasses can miss those of real films by about 2 eV either way. Silica's is 9.9 eV against a measured 8.9 (Afanas'ev and Stesmans, 2000).", "The quick quench leaves defects in some films, such as molecules of water, or silicon with under four anions."], "caution": "Some of these results are doubtful; see the notes after them.", "against_photoemission": "This very pair wasn't compared. In the check's SiO₂ on multilayer WSe₂, the insulator's conduction edge over the channel's valence edge is 0.41 eV below one group's measured value. This design may miss by another amount.", "this_stack": {"electron_barrier_ev": 1.884, "hole_barrier_ev": 5.717, "r2scan_gap_at_one_k_point_ev": 2.294}, "mean_of_all_stacks": {"electron_barrier_ev": 2.208, "hole_barrier_ev": 5.401, "percent_with_a_gap": 100.0}, "stacks_in_the_mean": "3 of 16", "partly_crystallised": false, "strongest_bragg_peak_of_the_cations": 0.231, "closest_pair_across_without_hydrogen": {"atoms": "Se–O", "angstrom": 3.04}, "hydrogens_on_no_anion": 0, "oxygens_with_two_or_more_hydrogens": 0, "silicons_with_under_four_anions": 0, "quench_ps": 13.8, "structure_from_learned_potential": {"lattice_angstrom": [[11.424, 0.0, 0.0], [-5.712, 9.894, 0.0], [0.0, 0.0, 26.249]], "sites_fractional": [["W", 0.1522, 0.6439, 0.0577], ["Se", 0.817, 0.3096, 0.9951], ["Se", 0.8183, 0.3108, 0.1216], ["W", 0.3183, 0.9771, 0.0599], ["Se", 0.9849, 0.6448, 0.9945], ["Se", 0.986, 0.6427, 0.1204], ["W", 0.1511, 0.1435, 0.0602], ["Se", 0.818, 0.8104, 0.9962], ["Se", 0.8193, 0.8114, 0.1225], ["W", 0.3177, 0.4773, 0.0595], ["Se", 0.9854, 0.1433, 0.9958], ["Se", 0.9837, 0.1449, 0.1226], ["W", 0.4848, 0.8106, 0.0593], ["Se", 0.1524, 0.4767, 0.9948], ["Se", 0.1505, 0.478, 0.1217], ["W", 0.4842, 0.3102, 0.0599], ["Se", 0.1531, 0.9787, 0.9965], ["Se", 0.1509, 0.9762, 0.1233], ["W", 0.6512, 0.6444, 0.0598], ["Se", 0.3169, 0.309, 0.9972], ["Se", 0.3182, 0.3116, 0.1232], ["W", 0.8177, 0.9774, 0.0591], ["Se", 0.4851, 0.6437, 0.9961], ["Se", 0.4841, 0.6441, 0.123], ["W", 0.6509, 0.1431, 0.059], ["Se", 0.32, 0.8127, 0.9953], ["Se", 0.3172, 0.8088, 0.1224], ["W", 0.8185, 0.4772, 0.0582], ["Se", 0.4839, 0.1435, 0.9966], ["Se", 0.4853, 0.144, 0.1232], ["W", 0.9859, 0.8109, 0.0589], ["Se", 0.6502, 0.4776, 0.9966], ["Se", 0.6531, 0.4778, 0.1225], ["W", 0.9847, 0.3108, 0.0584], ["Se", 0.6515, 0.977, 0.9955], ["Se", 0.6511, 0.9771, 0.1228], ["O", 0.3104, 0.8266, 0.5858], ["O", 0.6696, 0.6213, 0.5336], ["O", 0.0301, 0.9303, 0.2856], ["O", 0.4454, 0.7891, 0.7405], ["O", 0.8739, 0.8424, 0.8049], ["P", 0.5612, 0.2696, 0.3358], ["Si", 0.8581, 0.5127, 0.4504], ["O", 0.1125, 0.7541, 0.6351], ["Si", 0.2088, 0.6869, 0.6191], ["Si", 0.9263, 0.766, 0.7646], ["P", 0.7503, 0.2738, 0.3746], ["O", 0.2567, 0.3098, 0.4203], ["O", 0.5536, 0.4132, 0.8167], ["O", 0.2613, 0.9996, 0.7852], ["O", 0.6236, 0.7913, 0.3985], ["O", 0.7694, 0.2996, 0.6227], ["O", 0.6783, 0.6931, 0.6561], ["O", 0.7812, 0.6756, 0.8791], ["Si", 0.2718, 0.1436, 0.8003], ["Si", 0.0478, 0.7996, 0.2757], ["O", 0.3566, 0.3183, 0.2536], ["Si", 0.8713, 0.5815, 0.2563], ["O", 0.1094, 0.1461, 0.6313], ["O", 0.999, 0.4459, 0.6671], ["Si", 0.0655, 0.8026, 0.4251], ["O", 0.9532, 0.6591, 0.3091], ["Si", 0.5156, 0.36, 0.7579], ["O", 0.3547, 0.2558, 0.7568], ["O", 0.8815, 0.4563, 0.2341], ["O", 0.457, 0.4015, 0.5013], ["O", 0.4996, 0.5621, 0.2813], ["O", 0.6238, 0.3779, 0.5651], ["O", 0.6385, 0.8144, 0.3017], ["O", 0.009, 0.1436, 0.7233], ["O", 0.438, 0.8281, 0.427], ["O", 0.0586, 0.3241, 0.4207], ["O", 0.6574, 0.9465, 0.8543], ["O", 0.0557, 0.8724, 0.732], ["O", 0.0962, 0.3317, 0.7961], ["O", 0.0624, 0.5207, 0.845], ["O", 0.9654, 0.5165, 0.4918], ["Si", 0.6903, 0.7684, 0.522], ["P", 0.9162, 0.7859, 0.8537], ["O", 0.2189, 0.5723, 0.7626], ["O", 0.3592, 0.1996, 0.8528], ["Si", 0.0118, 0.9675, 0.3436], ["O", 0.8218, 0.8483, 0.4862], ["Si", 0.6151, 0.4662, 0.5182], ["O", 0.0807, 0.7578, 0.5392], ["O", 0.6931, 0.1456, 0.7988], ["O", 0.6143, 0.8831, 0.6619], ["O", 0.2631, 0.5746, 0.4193], ["Si", 0.6605, 0.1864, 0.7426], ["O", 0.2912, 0.7357, 0.3416], ["O", 0.3867, 0.4757, 0.5825], ["Si", 0.1821, 0.8559, 0.5849], ["P", 0.4924, 0.337, 0.8685], ["O", 0.1226, 0.1202, 0.8064], ["O", 0.257, 0.4391, 0.5002], ["Si", 0.2165, 0.4242, 0.4392], ["O", 0.814, 0.657, 0.7291], ["O", 0.5597, 0.047, 0.7139], ["O", 0.8063, 0.2602, 0.7142], ["O", 0.5992, 0.2843, 0.745], ["Si", 0.9787, 0.9647, 0.4869], ["O", 0.2753, 0.6587, 0.6676], ["O", 0.1857, 0.7661, 0.4256], ["Si", 0.7467, 0.4254, 0.6053], ["P", 0.2775, 0.7501, 0.2822], ["O", 0.7151, 0.4805, 0.6562], ["O", 0.1252, 0.5687, 0.5763], ["O", 0.2163, 0.7906, 0.7416], ["Si", 0.6205, 0.5405, 0.3077], ["O", 0.7932, 0.1751, 0.3696], ["O", 0.708, 0.4627, 0.4721], ["Si", 0.1622, 0.4858, 0.8138], ["O", 0.962, 0.7241, 0.2236], ["O", 0.4483, 0.1696, 0.3056], ["O", 0.906, 0.1955, 0.643], ["O", 0.2797, 0.479, 0.2288], ["Si", 0.0949, 0.2038, 0.4077], ["O", 0.9219, 0.6619, 0.4263], ["Si", 0.1472, 0.1051, 0.5774], ["P", 0.5813, 0.8593, 0.4439], ["O", 0.0807, 0.1268, 0.3537], ["P", 0.3392, 0.3954, 0.5361], ["Si", 0.5771, 0.9149, 0.7168], ["O", 0.7158, 0.3206, 0.3197], ["O", 0.699, 0.6615, 0.3486], ["O", 0.5843, 0.3135, 0.8994], ["O", 0.2874, 0.513, 0.8525], ["O", 0.6763, 0.0, 0.4545], ["O", 0.248, 0.2385, 0.5444], ["O", 0.5623, 0.7571, 0.4881], ["O", 0.7016, 0.9531, 0.7571], ["Si", 0.7168, 0.8418, 0.6362], ["O", 0.9615, 0.7018, 0.8161], ["Si", 0.0153, 0.595, 0.5463], ["O", 0.4426, 0.4264, 0.8953], ["Si", 0.0279, 0.175, 0.7834], ["O", 0.7038, 0.8431, 0.5753], ["O", 0.5919, 0.2263, 0.3904], ["O", 0.2119, 0.0081, 0.5831], ["P", 0.7283, 0.0293, 0.8104], ["P", 0.881, 0.3117, 0.6616], ["O", 0.555, 0.4883, 0.7224], ["O", 0.2841, 0.0068, 0.6883], ["O", 0.0109, 0.022, 0.5444], ["O", 0.8856, 0.103, 0.8144], ["P", 0.7018, 0.8018, 0.3486], ["O", 0.4053, 0.8069, 0.2549], ["O", 0.8787, 0.542, 0.5788], ["Si", 0.9754, 0.1083, 0.6638], ["O", 0.0732, 0.8876, 0.3743], ["O", 0.0733, 0.9033, 0.4696], ["O", 0.1654, 0.6066, 0.2631], ["O", 0.8683, 0.9498, 0.6554], ["O", 0.7123, 0.5367, 0.2625], ["P", 0.2131, 0.9236, 0.732], ["O", 0.5555, 0.4036, 0.3421], ["O", 0.0177, 0.8835, 0.8884], ["O", 0.8512, 0.907, 0.3582], ["O", 0.2051, 0.8382, 0.278], ["Si", 0.2896, 0.7217, 0.4031], ["Si", 0.2875, 0.7007, 0.7267], ["O", 0.2656, 0.4124, 0.3241], ["P", 0.3203, 0.4262, 0.2729], ["Si", 0.6897, 0.5825, 0.6893], ["O", 0.8395, 0.4043, 0.4052], ["O", 0.009, 0.0833, 0.4474], ["H", 0.3639, 0.2564, 0.2777], ["H", 0.5249, 0.6623, 0.2832], ["H", 0.9724, 0.471, 0.2365], ["H", 0.21, 0.5557, 0.2481], ["H", 0.028, 0.5757, 0.8309], ["H", 0.3256, 0.5986, 0.87], ["H", 0.7723, 0.7037, 0.9133], ["H", 0.383, 0.4494, 0.8758]]}, "structure_after_r2scan": {"lattice_angstrom": [[11.424, 0.0, 0.0], [-5.712, 9.894, 0.0], [0.0, 0.0, 26.249]], "sites_fractional": [["W", 0.1197, 0.6018, 0.0591], ["Se", 0.785, 0.2679, 0.9956], ["Se", 0.7862, 0.2686, 0.1232], ["W", 0.2866, 0.9357, 0.0604], ["Se", 0.9525, 0.6021, 0.9956], ["Se", 0.953, 0.6003, 0.1221], ["W", 0.1188, 0.1014, 0.0607], ["Se", 0.7858, 0.7681, 0.9973], ["Se", 0.7868, 0.7691, 0.1237], ["W", 0.2858, 0.435, 0.0603], ["Se", 0.9529, 0.1012, 0.9963], ["Se", 0.9519, 0.1025, 0.1237], ["W", 0.4531, 0.7691, 0.0603], ["Se", 0.12, 0.4349, 0.9958], ["Se", 0.1179, 0.435, 0.123], ["W", 0.4523, 0.2685, 0.0604], ["Se", 0.1209, 0.9363, 0.997], ["Se", 0.1196, 0.9351, 0.1241], ["W", 0.6186, 0.6015, 0.0606], ["Se", 0.2845, 0.2668, 0.9971], ["Se", 0.2857, 0.2688, 0.1242], ["W", 0.7856, 0.9359, 0.0601], ["Se", 0.4526, 0.6023, 0.9968], ["Se", 0.4523, 0.602, 0.1241], ["W", 0.6191, 0.1017, 0.0599], ["Se", 0.2873, 0.77, 0.9963], ["Se", 0.2852, 0.7675, 0.1237], ["W", 0.7856, 0.4346, 0.0594], ["Se", 0.4523, 0.1022, 0.9965], ["Se", 0.4533, 0.1022, 0.124], ["W", 0.9539, 0.7688, 0.0601], ["Se", 0.6186, 0.4358, 0.9971], ["Se", 0.6201, 0.4351, 0.124], ["W", 0.9521, 0.2682, 0.0593], ["Se", 0.6191, 0.9352, 0.9963], ["Se", 0.6194, 0.9357, 0.124], ["O", 0.3144, 0.8328, 0.5894], ["O", 0.6866, 0.6389, 0.531], ["O", 0.0827, 0.9533, 0.2862], ["O", 0.4536, 0.812, 0.7363], ["O", 0.8743, 0.8453, 0.8011], ["P", 0.5574, 0.2945, 0.3439], ["Si", 0.8785, 0.5405, 0.4468], ["O", 0.1098, 0.7519, 0.6349], ["Si", 0.2103, 0.6885, 0.6203], ["Si", 0.9256, 0.768, 0.7613], ["P", 0.7512, 0.2974, 0.3771], ["O", 0.2754, 0.325, 0.4214], ["O", 0.5436, 0.4248, 0.8136], ["O", 0.261, 0.9991, 0.7831], ["O", 0.691, 0.8887, 0.3946], ["O", 0.7755, 0.3108, 0.6211], ["O", 0.6791, 0.7052, 0.6533], ["O", 0.7828, 0.6801, 0.8755], ["Si", 0.2754, 0.1458, 0.7973], ["Si", 0.0788, 0.8126, 0.2734], ["O", 0.364, 0.3243, 0.2607], ["Si", 0.8773, 0.6085, 0.2591], ["O", 0.1175, 0.1602, 0.6318], ["O", 0.0083, 0.4589, 0.6626], ["Si", 0.1003, 0.8307, 0.4291], ["O", 0.9741, 0.6827, 0.3101], ["Si", 0.5161, 0.3691, 0.7553], ["O", 0.358, 0.2541, 0.7522], ["O", 0.8548, 0.4665, 0.2395], ["O", 0.4717, 0.4201, 0.499], ["O", 0.4909, 0.5771, 0.2834], ["O", 0.6368, 0.3898, 0.5591], ["O", 0.7105, 0.8692, 0.2972], ["O", 0.0073, 0.1444, 0.7218], ["O", 0.4603, 0.8319, 0.4139], ["O", 0.0756, 0.3369, 0.4195], ["O", 0.6571, 0.9511, 0.848], ["O", 0.0571, 0.8719, 0.7286], ["O", 0.1041, 0.3396, 0.791], ["O", 0.0631, 0.5232, 0.8397], ["O", 0.979, 0.5311, 0.4885], ["Si", 0.7059, 0.7847, 0.5175], ["P", 0.9172, 0.7892, 0.8505], ["O", 0.2482, 0.5846, 0.7656], ["O", 0.3638, 0.2027, 0.8488], ["Si", 0.0556, 0.9837, 0.3437], ["O", 0.8447, 0.8711, 0.4865], ["Si", 0.6316, 0.4845, 0.5142], ["O", 0.0903, 0.768, 0.539], ["O", 0.7026, 0.1594, 0.7961], ["O", 0.6202, 0.8996, 0.6572], ["O", 0.2794, 0.5874, 0.4302], ["Si", 0.6715, 0.2051, 0.7411], ["O", 0.2498, 0.7076, 0.3487], ["O", 0.4128, 0.4993, 0.5815], ["Si", 0.1859, 0.8608, 0.5871], ["P", 0.4966, 0.3405, 0.8653], ["O", 0.1268, 0.1248, 0.8033], ["O", 0.257, 0.4303, 0.5048], ["Si", 0.2285, 0.4321, 0.4431], ["O", 0.8134, 0.6618, 0.7247], ["O", 0.5736, 0.0702, 0.7092], ["O", 0.8184, 0.2821, 0.7129], ["O", 0.6112, 0.3036, 0.7449], ["Si", 0.0007, 0.9888, 0.4861], ["O", 0.2763, 0.659, 0.6686], ["O", 0.2158, 0.7881, 0.4361], ["Si", 0.7543, 0.436, 0.6016], ["P", 0.274, 0.7234, 0.2891], ["O", 0.7159, 0.4926, 0.6503], ["O", 0.1354, 0.5771, 0.5742], ["O", 0.2114, 0.784, 0.7425], ["Si", 0.6211, 0.5753, 0.3117], ["O", 0.7873, 0.1933, 0.3786], ["O", 0.7275, 0.4906, 0.4675], ["Si", 0.1699, 0.4901, 0.8139], ["O", 0.9815, 0.7406, 0.2237], ["O", 0.4312, 0.187, 0.3227], ["O", 0.9104, 0.2062, 0.6422], ["O", 0.2692, 0.4652, 0.2307], ["Si", 0.1164, 0.2202, 0.4046], ["O", 0.9526, 0.6937, 0.4264], ["Si", 0.1627, 0.1209, 0.5793], ["P", 0.5999, 0.8865, 0.4408], ["O", 0.1066, 0.1422, 0.3517], ["P", 0.3589, 0.4081, 0.538], ["Si", 0.5858, 0.9351, 0.7121], ["O", 0.7015, 0.3238, 0.3218], ["O", 0.6787, 0.6849, 0.3578], ["O", 0.5971, 0.3166, 0.8894], ["O", 0.2789, 0.5039, 0.8576], ["O", 0.6529, 0.0154, 0.4665], ["O", 0.2847, 0.2537, 0.5519], ["O", 0.5871, 0.7684, 0.4767], ["O", 0.7114, 0.971, 0.7516], ["Si", 0.7191, 0.8531, 0.6319], ["O", 0.9611, 0.7037, 0.8119], ["Si", 0.0266, 0.6048, 0.544], ["O", 0.4453, 0.42, 0.8976], ["Si", 0.0327, 0.1813, 0.7816], ["O", 0.7051, 0.8538, 0.5708], ["O", 0.602, 0.2669, 0.3988], ["O", 0.2107, 0.011, 0.5862], ["P", 0.734, 0.0399, 0.8065], ["P", 0.8885, 0.325, 0.6596], ["O", 0.553, 0.4938, 0.7175], ["O", 0.2889, 0.9967, 0.6868], ["O", 0.034, 0.0575, 0.5417], ["O", 0.8906, 0.1114, 0.8125], ["P", 0.7433, 0.8427, 0.3479], ["O", 0.414, 0.7616, 0.2764], ["O", 0.889, 0.5503, 0.5759], ["Si", 0.9786, 0.1169, 0.6621], ["O", 0.1284, 0.92, 0.3777], ["O", 0.0996, 0.9299, 0.4728], ["O", 0.1613, 0.5926, 0.2641], ["O", 0.8729, 0.9601, 0.6496], ["O", 0.7276, 0.5878, 0.2699], ["P", 0.2131, 0.9193, 0.731], ["O", 0.5638, 0.4341, 0.344], ["O", 0.0225, 0.8889, 0.8831], ["O", 0.8954, 0.8999, 0.3602], ["O", 0.2308, 0.832, 0.2751], ["Si", 0.2991, 0.727, 0.4074], ["Si", 0.2963, 0.7072, 0.7275], ["O", 0.2647, 0.4193, 0.3276], ["P", 0.3184, 0.4266, 0.2763], ["Si", 0.6883, 0.5907, 0.6852], ["O", 0.855, 0.439, 0.3984], ["O", 0.0254, 0.0983, 0.4434], ["H", 0.3689, 0.264, 0.2869], ["H", 0.4847, 0.6631, 0.2796], ["H", 0.9342, 0.4639, 0.229], ["H", 0.2014, 0.5374, 0.2475], ["H", 0.0315, 0.5812, 0.8263], ["H", 0.2897, 0.5641, 0.8852], ["H", 0.7757, 0.7004, 0.9114], ["H", 0.3834, 0.4439, 0.8804]]}, "definitions": "The barrier for holes is the channel's valence edge less the insulator's, and that for electrons is the insulator's conduction edge less the channel's. By our own rule, the glass's valence edge passes over one filled level for every 20 anions, which in oxides usually puts it 0.2 to 0.7 eV under the highest, and with nitrogen can put it further. Its conduction edge passes over up to as many empty levels that are spread over fewer than ten atoms.", "notes_on_the_results": {"caveats": ["The barriers rest on the dipoles of the film's faces, which the potential and the assumed amount of hydrogen set, and the standard errors leave that out. The potential feels no long-range field, and nothing keeps a film unpolarised. So a stack's barriers are for the film's middle, between faces whose own can differ by up to 1 eV in the stacks that count. An insulator that is grown on a sheet may meet it quite differently, and its screening of the sheet's gap isn't included."]}, "run_times": ["r²SCAN and HSE06 on the channel in our DFT code, 2 runs (3 to 12 atoms): 24 to 45 s each on 16 vCPUs (AMD EPYC, Intel Xeon).", "melt, quench and vibrations of the glass with PET-MAD, 6 runs (107 atoms): 1,689 to 2,292 s each on 4 vCPUs (AMD EPYC).", "r²SCAN relaxation of the glass in our DFT code, 6 runs (107 atoms): 137 to 376 s each on 16 vCPUs (AMD EPYC).", "levels of the glass in our DFT code, once with HSE06 and twice with dielectric-dependent PBE0, 6 runs (107 atoms): 205 to 397 s each on 16 vCPUs (AMD EPYC, Intel Xeon).", "melt and quench of the film with PET-MAD, 16 runs (138 atoms): 915 to 2,946 s each on 4 vCPUs (AMD EPYC, Intel Xeon).", "relaxation of the sheet on the film with PET-MAD and D3, 16 runs (174 atoms): 350 to 771 s each on 4 vCPUs (AMD EPYC).", "r²SCAN+rVV10 relaxation of the stack in our DFT code, 16 runs (174 atoms): 78 to 376 s each on 16 vCPUs (AMD EPYC, Intel Xeon)."]}